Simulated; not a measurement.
{"formula": "Hf3Ag2In2", "space_group": "C2/m", "property": "magnetic ground state among collinear orders", "method": {"name": "r²SCAN", "program": "dft", "known_error": "On metals with no moment on V to Ni or in an f shell in our tests, it told rightly whether a magnet has a net moment or is an antiferromagnet in 4 of 7, gave moments to 7 of 18 that have no magnetic order, and made weak magnets' moments several times too large. Its competing phases and elements may have used any of our builds. Put on one zero, their energies agreed within 0.13 meV per atom in nine of ten, but about one magnetic run in fifty ended in another state."}, "notes": ["The moments are spins alone, and a site's is that within a sphere whose radius is about 0.4 of its atom's shortest bond.", "A label such as Hf1 counts that element's sites, in the structure's order.", "The values with spin–orbit coupling rest on a further run, with no atom moved and the spins started along c. All the others leave it out.", "r²SCAN can give a metal moments that are too large, or that the real one lacks, and can choose the wrong order."], "caution": "Some of these results are doubtful; see the notes after them.", "values": {"magnetic_order": "antiferromagnetic", "kind_of_order_is_decided_in_this_method": true, "net_moment_μB_per_formula_unit": 0.0, "site_moments_μB": {"Hf1": [0.4, -0.4], "Hf2": [0.07, -0.07]}, "with_spin_orbit": {"sizes_of_spin_moments_μB": {"Hf": {"from": 0.06, "to": 0.38}}}, "without_it_on_the_same_k_points": {"sizes_of_spin_moments_μB": {"Hf": {"from": 0.06, "to": 0.38}}}, "list_of_orders": [{"order": "the ground state's order (spins opposed in none of the Hf1–Hf1 pairs at 3.26 Å, all at 6.10 Å and all at 7.68 Å)", "energy_meV_per_magnetic_atom": -5.9}, {"order": "spins opposed in all of the Hf1–Hf1 pairs at 3.26 Å, half at 6.10 Å and all at 7.68 Å (0.3 μB on Hf)", "energy_meV_per_magnetic_atom": -0.9}, {"order": "spins opposed in none of the Hf1–Hf1 pairs at 3.26 Å, all at 6.10 Å and none at 7.68 Å", "energy_meV_per_magnetic_atom": -0.7}, {"order": "parallel spins", "energy_meV_per_magnetic_atom": 0}]}, "structure": {"cell": {"a": 11.767, "b": 3.256, "c": 7.681, "beta": 103.77}, "sites": [["Hf", "2a", 0, 0, 0], ["Hf", "4i", 0.1446, 0, 0.4039], ["Ag", "4i", 0.2887, 0, 0.8733], ["In", "4i", 0.4101, 0, 0.2887]], "relaxed_in": "r²SCAN", "starting_structure": "a calculated one from the Alexandria database"}, "ground_state": {"method": "r²SCAN", "program": "dft", "energy_above_hull_meV_per_atom": 80}, "notes_on_the_results": {"notes": ["By their coarse meshes of k-points, the list's energies can be several meV off.", "Spins are parallel out to 3.26 Å, and opposed in all of the Hf1–Hf1 pairs at 6.10 Å and in none at 6.51 Å.", "This is the lowest state found from seven collinear starts. The list's distances and energies, per magnetic atom, are from rougher runs with fewer k-points, on the structure relaxed from parallel spins. With the full k-points, and relaxed only where that promised a gain, this state lies 6.0 meV per magnetic atom below parallel spins. Relaxing this order promised next to no gain, so its structure is the one to which the parallel start relaxed. The list leaves out further states, from +0.9 up. The atoms that count as magnetic here are 1/3 of the Hf."]}}